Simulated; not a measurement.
{"material": "amorphous SiO₂/largely crystalline HfO₂ with an oxide layer of 75% Ca and 25% Mg", "family": "dipole layers between amorphous silica and largely crystalline hafnia", "design": {"dopant": "Ca", "codopant": "Mg", "share": 25}, "added_cations_1e14_per_cm2": {"Ca": 5.44, "Mg": 1.81}, "method": "Learned potentials made this structure. NEP89 quenched the two films, and PET-MAD relaxed them, and then, with every mass set to 25 u, melted the middle of the stack at 5000 K, held it at 3200 K for 4.5 ps, cooled it to 1400 K in 9 ps and then to 100 K, and relaxed it. r²SCAN at 500 eV (PAW, Γ point, dipole correction) then relaxed it for up to 12 steps, towards 0.12 eV/Å. Atoms tagged 0 stayed where the potentials put them, and those tagged 2 moved as one body. The undoped stacks' and crystalline oxides' values were calculated beforehand in the DFT code, with the same PAW files. A threshold shift is the vacuum step of a blank, which is the same stack with a layer of HfO₂, less this stack's.", "check_against_measurements": "This method missed its check: for six elements, differences between mean shifts were 0.32 V off, where 0.25 was allowed and predicting no change gives 0.44. That supports a large change's direction, and not its size. The other quantities are unchecked. No measured shift was compared for Ca.", "limits": "There is no silicon channel, gate metal or fixed charge, and the layer was put at the interface by hand. The potentials have no explicit long-range electrostatics. PET-MAD's energies favour large dipoles more than r²SCAN's do, so it probably exaggerates differences between layers. The slab's free faces can set its gap. The melt's height is fixed by an assumed volume for each oxide, which the added thickness mostly repeats.", "note": "This is one small glass. Its step scatters from glass to glass by 0.6 to 1.2 V, depending on the layer, so only the mean of many is a prediction. A state's shares are as the DFT code divides it among the atoms, and another division would give other shares.", "zero_of_the_shifts": "The blank only adds HfO₂ to HfO₂, which should shift nothing, yet its vacuum step lies 0.26 ± 0.05 V from that of the stack with no layer, for an unknown cause. So the zero of these shifts is unsure by about that much, and those from the blank were mostly more negative than the measured ones.", "threshold_shift_of_all_cells_V": {"mean": -0.756, "standard_error": 0.079, "cells": 127, "mean_from_the_stack_with_no_layer": -0.495}, "r2SCAN": {"vacuum_step_hafnia_less_silica_eV": -0.141, "slab_gap_eV": 3.883, "highest_filled_state_shares": {"O": 0.95, "Si": 0.0, "Hf": 0.05, "Mg": 0.0, "Ca": 0.0}, "lowest_empty_state_shares": {"O": 0.48, "Si": 0.01, "Hf": 0.38, "Mg": 0.0, "Ca": 0.12}, "threshold_shift_V": -0.406, "largest_force_left_eV_per_angstrom": 0.059, "dopants": {"Ca": {"effective_coordination_number": 4.83, "oxygen_bond_angstrom": 2.363, "share_of_its_oxygens_on_Si": 0.6, "share_of_its_oxygens_on_Hf": 0.6}, "Mg": {"effective_coordination_number": 4.46, "oxygen_bond_angstrom": 2.02, "share_of_its_oxygens_on_Si": 0.4, "share_of_its_oxygens_on_Hf": 0.6}}, "Si_O_Si_bridges": 40, "oxygens_on_one_Si": 16, "O_O_bonds": 0}, "structure_from_the_learned_potentials": {"cell_angstrom": [10.5, 10.5, 29.0], "elements": "O O Si Si O O O O O Si O O O Si Si Si O O Si O Si O O Si O Si O Si O O O O O O O Si Si O Si O Si Si Si O O O Si Si O Si O O O O Si O O Si O O O O O O Si O O O O O Si O Hf O O O O Hf Hf Hf O O O O O Hf O Hf O Hf O O O O Hf Hf O O Hf O O O Hf Hf Hf O O O O Hf O O Hf O O Hf Hf O O O O O O O O Hf O Hf O O O O Hf O O O Hf Hf O Hf O O Hf O O O O Mg O Ca Ca Mg O Ca O Ca Ca Ca O O", "tags": "0101110001010011111010110011101101100000001000010100000110111011010100112212122211112121211122221212111212221122211211221221111211121221222112121111111111111111", "positions_angstrom": [[4.548, 9.423, 6.502], [9.858, 3.438, 9.58], [1.286, 8.733, 9.112], [0.267, 2.166, 10.086], [7.512, 1.822, 17.926], [7.45, 1.498, 14.548], [8.358, 1.677, 8.673], [8.595, 7.397, 7.966], [8.01, 4.345, 7.778], [5.377, 5.55, 9.961], [7.079, 8.586, 6.013], [10.054, 1.07, 11.016], [4.397, 6.359, 8.889], [4.321, 5.8, 7.393], [3.161, 7.466, 15.084], [8.147, 0.029, 14.792], [6.133, 8.277, 9.215], [8.179, 5.196, 13.363], [9.392, 6.127, 12.808], [0.946, 1.65, 8.655], [7.466, 7.425, 9.234], [2.76, 8.645, 8.424], [5.809, 1.316, 9.891], [2.485, 3.849, 11.387], [8.089, 6.135, 5.787], [7.242, 4.876, 6.433], [6.923, 9.694, 11.756], [4.69, 2.581, 9.731], [7.102, 9.305, 14.647], [6.336, 0.711, 5.531], [6.932, 5.951, 9.747], [1.802, 7.486, 11.58], [6.229, 2.314, 7.57], [3.567, 6.787, 13.666], [3.708, 2.838, 10.963], [0.662, 1.818, 7.044], [0.393, 9.435, 6.437], [3.767, 2.085, 8.504], [6.037, 2.273, 5.972], [2.039, 2.406, 6.468], [8.977, 3.139, 8.242], [6.831, 1.205, 8.571], [2.247, 9.091, 11.756], [0.237, 0.528, 6.138], [6.647, 10.227, 7.95], [4.456, 2.57, 5.832], [3.451, 2.866, 7.087], [7.36, 8.152, 11.982], [1.895, 8.942, 5.995], [0.967, 6.404, 10.656], [9.952, 2.892, 6.959], [6.951, 3.549, 5.461], [3.434, 4.455, 7.369], [9.718, 8.455, 5.844], [8.378, 7.651, 6.379], [5.451, 3.968, 9.514], [1.926, 5.081, 10.445], [3.227, 8.516, 6.85], [8.716, 7.675, 12.903], [10.062, 5.939, 11.328], [3.436, 9.042, 14.961], [3.613, 6.975, 6.522], [2.943, 4.409, 12.82], [4.724, 5.61, 11.434], [6.135, 9.835, 6.452], [8.282, 7.925, 10.567], [0.512, 7.299, 9.288], [6.135, 7.441, 12.677], [0.296, 9.447, 8.05], [5.799, 5.492, 6.827], [4.251, 5.445, 13.009], [1.38, 9.634, 10.422], [1.576, 0.169, 22.009], [5.411, 8.923, 21.53], [4.052, 4.3, 18.48], [0.208, 0.173, 23.482], [9.592, 2.866, 13.366], [9.413, 1.919, 23.11], [1.575, 7.169, 22.008], [9.413, 8.917, 23.112], [9.508, 3.919, 15.842], [9.744, 0.37, 19.091], [4.101, 7.338, 19.1], [9.946, 3.336, 18.339], [5.456, 7.172, 23.488], [0.214, 5.124, 19.398], [8.268, 0.169, 23.538], [5.367, 5.398, 19.366], [2.688, 1.919, 21.726], [0.73, 2.74, 16.45], [6.394, 5.759, 17.681], [6.659, 10.4, 19.802], [0.208, 7.172, 23.483], [8.268, 3.67, 23.537], [4.16, 8.918, 23.113], [6.824, 7.169, 22.014], [6.679, 8.771, 17.717], [0.161, 5.425, 21.525], [2.444, 7.167, 17.91], [7.936, 1.919, 21.726], [3.807, 9.431, 11.593], [1.272, 7.139, 19.806], [8.066, 10.471, 18.159], [1.576, 3.669, 22.009], [5.6, 8.732, 19.407], [8.267, 7.168, 23.539], [5.456, 0.171, 23.487], [7.937, 5.42, 21.725], [1.639, 8.934, 17.775], [7.868, 3.723, 17.98], [7.938, 8.918, 21.726], [5.456, 3.671, 23.488], [4.16, 5.419, 23.114], [1.396, 9.854, 12.899], [1.482, 3.648, 19.957], [4.161, 1.918, 23.115], [7.997, 7.093, 17.923], [6.707, 7.194, 19.893], [0.161, 8.924, 21.526], [5.41, 5.424, 21.531], [0.957, 5.82, 17.69], [0.208, 3.67, 23.481], [3.015, 3.67, 23.537], [1.793, 1.908, 17.814], [1.6, 7.327, 15.623], [0.433, 9.214, 19.404], [6.711, 3.917, 19.722], [6.825, 0.168, 22.015], [1.683, 4.265, 15.772], [9.188, 8.492, 18.648], [6.928, 3.832, 16.157], [3.016, 0.169, 23.537], [0.198, 5.714, 15.706], [0.161, 1.924, 21.524], [2.689, 8.92, 21.722], [1.653, 0.224, 19.979], [9.412, 5.419, 23.111], [6.824, 3.67, 22.014], [5.409, 1.924, 21.53], [0.227, 1.404, 13.106], [0.139, 6.082, 13.791], [3.015, 7.169, 23.536], [8.027, 3.432, 14.522], [2.688, 5.42, 21.724], [5.33, 4.933, 14.071], [3.885, 6.746, 16.37], [9.398, 10.483, 13.657], [0.412, 1.885, 19.448], [1.026, 1.422, 14.949], [4.707, 4.56, 16.258], [3.332, 2.32, 19.364], [5.408, 9.583, 10.4], [8.828, 5.543, 18.899], [9.72, 9.471, 11.562], [1.261, 2.734, 11.34], [5.177, 9.503, 13.543], [7.021, 6.838, 14.662], [1.218, 9.7, 15.483], [8.886, 6.682, 16.185], [8.9, 10.425, 16.247]]}, "structure_after_r2SCAN": {"cell_angstrom": [10.5, 10.5, 29.0], "elements": "O O Si Si O O O O O Si O O O Si Si Si O O Si O Si O O Si O Si O Si O O O O O O O Si Si O Si O Si Si Si O O O Si Si O Si O O O O Si O O Si O O O O O O Si O O O O O Si O Hf O O O O Hf Hf Hf O O O O O Hf O Hf O Hf O O O O Hf Hf O O Hf O O O Hf Hf Hf O O O O Hf O O Hf O O Hf Hf O O O O O O O O Hf O Hf O O O O Hf O O O Hf Hf O Hf O O Hf O O O O Mg O Ca Ca Mg O Ca O Ca Ca Ca O O", "tags": "0101110001010011111010110011101101100000001000010100000110111011010100112212122211112121211122221212111212221122211211221221111211121221222112121111111111111111", "positions_angstrom": [[4.548, 9.423, 6.502], [9.869, 3.469, 9.56], [1.286, 8.733, 9.112], [0.298, 2.222, 10.077], [8.306, 2.255, 17.865], [7.685, 1.715, 14.642], [8.358, 1.677, 8.673], [8.595, 7.397, 7.966], [8.01, 4.345, 7.778], [5.418, 5.559, 9.934], [7.079, 8.586, 6.013], [10.109, 1.167, 11.05], [4.397, 6.359, 8.889], [4.321, 5.8, 7.393], [3.486, 7.642, 14.955], [8.418, 0.258, 14.819], [6.196, 8.264, 9.23], [8.332, 5.388, 13.491], [9.571, 6.24, 12.885], [0.946, 1.65, 8.655], [7.523, 7.406, 9.265], [2.76, 8.645, 8.424], [5.82, 1.332, 9.89], [2.541, 3.93, 11.339], [8.089, 6.135, 5.787], [7.242, 4.876, 6.433], [7.08, 9.716, 11.715], [4.707, 2.596, 9.718], [7.372, 9.536, 14.696], [6.336, 0.711, 5.531], [6.975, 5.924, 9.701], [1.884, 7.55, 11.549], [6.229, 2.314, 7.57], [3.747, 6.83, 13.589], [3.749, 2.876, 10.962], [0.662, 1.818, 7.044], [0.393, 9.435, 6.437], [3.767, 2.085, 8.504], [6.037, 2.273, 5.972], [2.039, 2.406, 6.468], [8.977, 3.139, 8.242], [6.831, 1.205, 8.571], [2.35, 9.159, 11.724], [0.237, 0.528, 6.138], [6.647, 10.227, 7.95], [4.456, 2.57, 5.832], [3.451, 2.866, 7.087], [7.513, 8.176, 12.036], [1.895, 8.942, 5.995], [1.033, 6.452, 10.661], [9.952, 2.892, 6.959], [6.951, 3.549, 5.461], [3.434, 4.455, 7.369], [9.718, 8.455, 5.844], [8.378, 7.651, 6.379], [5.458, 3.981, 9.47], [2.0, 5.145, 10.375], [3.227, 8.516, 6.85], [8.922, 7.806, 12.926], [10.174, 5.956, 11.39], [3.806, 9.205, 14.804], [3.613, 6.975, 6.522], [2.973, 4.495, 12.764], [4.847, 5.656, 11.428], [6.135, 9.835, 6.452], [8.352, 7.864, 10.601], [0.512, 7.299, 9.288], [6.329, 7.551, 12.87], [0.296, 9.447, 8.05], [5.799, 5.492, 6.827], [4.349, 5.438, 12.992], [1.432, 9.673, 10.397], [2.342, 0.622, 21.964], [6.177, 9.376, 21.484], [4.687, 4.794, 18.497], [0.974, 0.625, 23.436], [9.85, 3.088, 13.457], [10.179, 2.371, 23.064], [2.341, 7.622, 21.962], [10.179, 9.37, 23.066], [9.8, 4.212, 15.957], [10.577, 0.817, 18.847], [4.846, 7.775, 19.024], [10.646, 3.756, 18.328], [6.222, 7.625, 23.442], [0.913, 5.517, 19.35], [9.034, 0.621, 23.492], [6.085, 5.852, 19.311], [3.454, 2.372, 21.68], [1.156, 2.985, 16.461], [7.11, 6.239, 17.636], [7.402, 10.854, 19.764], [0.974, 7.624, 23.437], [9.034, 4.122, 23.491], [4.926, 9.37, 23.068], [7.59, 7.622, 21.969], [7.375, 9.208, 17.721], [0.926, 5.877, 21.479], [3.139, 7.527, 17.944], [8.702, 2.372, 21.68], [3.912, 9.484, 11.554], [2.033, 7.563, 19.764], [8.773, 10.892, 18.152], [2.341, 4.122, 21.963], [6.302, 9.189, 19.393], [9.033, 7.621, 23.493], [6.222, 0.624, 23.441], [8.703, 5.873, 21.679], [2.325, 9.274, 17.676], [8.502, 4.179, 17.881], [8.704, 9.371, 21.68], [6.222, 4.124, 23.443], [4.926, 5.871, 23.069], [1.545, 9.959, 12.874], [2.216, 4.07, 19.908], [4.927, 2.37, 23.069], [8.692, 7.549, 17.965], [7.429, 7.649, 19.858], [0.927, 9.376, 21.48], [6.176, 5.876, 21.485], [1.653, 6.191, 17.64], [0.974, 4.123, 23.435], [3.781, 4.122, 23.491], [2.499, 2.382, 17.682], [1.922, 7.604, 15.432], [1.194, 9.662, 19.338], [7.406, 4.362, 19.658], [7.591, 0.621, 21.969], [2.031, 4.499, 15.684], [9.918, 8.934, 18.687], [7.199, 4.145, 16.232], [3.782, 0.621, 23.491], [0.638, 6.015, 15.726], [0.926, 2.376, 21.478], [3.455, 9.372, 21.676], [2.421, 0.68, 19.91], [10.178, 5.872, 23.065], [7.59, 4.122, 21.969], [6.175, 2.377, 21.485], [0.42, 1.602, 13.12], [0.353, 6.178, 13.809], [3.781, 7.621, 23.49], [8.286, 3.655, 14.639], [3.454, 5.872, 21.678], [5.366, 4.778, 14.008], [4.284, 6.968, 16.23], [9.566, 10.71, 13.605], [1.147, 2.33, 19.425], [1.303, 1.621, 14.924], [4.892, 4.677, 16.208], [4.013, 2.759, 19.319], [5.498, 9.567, 10.408], [9.538, 5.952, 18.84], [9.822, 9.596, 11.624], [1.316, 2.823, 11.288], [5.493, 9.779, 13.506], [7.357, 7.178, 14.924], [1.609, 9.906, 15.411], [9.426, 7.096, 16.17], [9.315, 10.666, 16.184]]}, "run_times": ["melt and quench of 2 cells with the learned potential PET-MAD, 64 runs (160 atoms): 1,933 to 5,438 s each on 4 vCPUs (AMD EPYC, Intel Xeon).", "r²SCAN relaxation, 127 runs (160 atoms): 93 to 488 s each on 16 vCPUs (AMD EPYC, Intel Xeon).", "HSE06 single point, 4 runs (160 atoms): 426 to 916 s each on 16 vCPUs (AMD EPYC, Intel Xeon)."]}